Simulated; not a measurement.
{"formula": "YPd2Zn5", "space_group": "Immm", "property": "orbital make-up of the electronic states", "method": {"name": "r²SCAN, with Löwdin's projections of the states", "program": "our DFT code", "known_error": "In our tests on 61 crystals, our DFT code and VASP agreed within 0.05 eV on a centre and 1 point on a share nine times in ten, but another choice of orbitals often changes a share by 10 to 60% of itself, and typically moves a centre by 0.1 eV, or by 0.3 for an early metal's d and 0.7 for a metal's p."}, "notes": ["Our DFT code projects the states on free atoms' orbitals, made orthogonal by Löwdin's method, and our own script averages over energy, so counts and shares are approximate.", "A shell's centre is the mean energy of the middle 80% of its filled states, over all its element's atoms, and its marks are the means around their 10% and 90% points. Its count includes its share of the bonds, so a formally empty shell has one too.", "In our tests against measurement (in arXiv:1505.05245 and arXiv:2007.11150), r²SCAN put the d states of Zn and Cd 1.6 to 3.2 eV too high.", "Energies are from the Fermi level, and states are counted down to −12 eV, or −17 for Y 4d and Zn 3d. A shell may have gaps between its marks, so its centre is a mean and needn't be a level. Weight in a distant band can pull a mark far out, and the centre too.", "Densities of states are of both spins, and are converged to about 5%, except beside narrow peaks and in dips. Those at the Fermi level are averaged over about 0.1 eV, so beside a steep edge they take in its tail.", "The d shell of Y is wide enough to take in part of the neighbours' states, so its weight in the filled states and at the Fermi level can be too high."], "caution": "Some of these results are doubtful; see the notes after them.", "values": {"filled_shells": {"Y 4d": {"electrons_per_atom": 2.3, "centre_eV": -2.13, "lower_mark_eV": -5.6, "upper_mark_eV": -0.3}, "Pd 4d": {"electrons_per_atom": 9.5, "centre_eV": -3.41, "lower_mark_eV": -5.1, "upper_mark_eV": -2.3}, "Zn 3d": {"electrons_per_atom": 10.0, "centre_eV": -7.4, "lower_mark_eV": -7.9, "upper_mark_eV": -6.9}}, "states_at_the_fermi_level_per_eV_per_atom": 0.37, "mean_states_per_eV_per_atom_in_ranges_from_the_fermi_level": {"−1.5 to 0 eV": 0.39, "−0.3 to 0 eV": 0.38, "0 to 0.3 eV": 0.37, "0 to 1.5 eV": 0.36}, "shares_at_the_fermi_level_percent": {"Y 4d": 26, "Pd 4d": 10, "Zn 3d": 1, "the rest": 63}, "states_at_the_fermi_level_per_eV_per_atom_of_its_element": {"Y 4d": 0.77, "Pd 4d": 0.15, "Zn 3d": 0.007}}, "structure": {"cell": {"a": 3.741, "b": 7.346, "c": 9.861}, "sites": [["Y", "2a", 0, 0, 0], ["Pd", "4j", 0.5, 0, 0.2427], ["Zn", "2d", 0.5, 0, 0.5], ["Zn", "8l", 0, 0.1892, 0.3617]], "relaxed_in": "r²SCAN", "starting_structure": "a calculated one from the Alexandria database"}, "ground_state": {"method": "r²SCAN", "program": "our DFT code", "energy_above_hull_meV_per_atom": 93, "magnetic_order": "none"}, "notes_on_the_results": {"notes": ["Within 1.5 eV of the Fermi level the density of states, per eV and atom and averaged over about 0.1 eV, is highest (0.45) at −0.65 eV. Within 1.5 eV of the Fermi level it is lowest (0.30) at +1.20 eV.", "The rest of the states lies in shells that aren't named, such as most elements' outer s, or in no orbital, as between the atoms. At the Fermi level it is so large that the named shells are a poor description. Most metals' empty p shells aren't projected on, so their neighbours' counts and shares take in part of that weight."]}, "run_times": {"this_property": ["Our DFT code, r²SCAN single point with density of states (8 atoms, 11×11×11 k-mesh, 20×20×20 k-mesh for the density of states): 54 s on 16 vCPUs (AMD EPYC)."]}}